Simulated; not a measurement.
{"formula": "La2Rh4Ge3P", "space_group": "P-4m2", "property": "Bader charges", "method": {"name": "r²SCAN, with Bader's analysis of the density", "program": "our DFT code", "known_error": "In our tests on over 100 crystals, our DFT code's and VASP's mean charges of an element differed by 0.01 e in the median, and by about 0.3 e at most, in perchlorates, where our DFT code's match a calculation with all the electrons."}, "notes": ["Sites are numbered by element in the order of the structure's list, and are given only where an element's atoms differ by 0.05 e or more.", "A Bader charge is not an oxidation state: in a salt it's usually smaller, and in an alloy it also counts how the atoms share the space.", "Our own script averages the atoms' charges, and gives any maximum of the density on a bond between two like atoms of a non-metal or metalloid to those atoms.", "Electrons between the atoms, as in an electride, count as an atom's unless the density has a maximum there."], "values": {"mean_charges_e": {"La": 1.61, "Rh": -0.7, "Ge": 0.02, "P": -0.48}, "charges_of_unlike_sites_e": {"Rh1": -0.64, "Rh2": -0.64, "Rh3": -0.76, "Ge1": 0.13, "Ge2": -0.04}, "mean_basin_volumes_Å3": {"La": 20.5, "Rh": 19.2, "Ge": 16.2, "P": 16.4}}, "structure": {"cell": {"a": 4.303, "c": 9.873}, "sites": [["La", "2g", 0, 0.5, 0.2619], ["Rh", "1a", 0, 0, 0], ["Rh", "1b", 0.5, 0.5, 0], ["Rh", "2g", 0, 0.5, 0.6137], ["Ge", "1c", 0.5, 0.5, 0.5], ["Ge", "2g", 0, 0.5, 0.8701], ["P", "1d", 0, 0, 0.5]], "relaxed_in": "r²SCAN", "starting_structure": "a calculated one from the Alexandria database"}, "ground_state": {"method": "r²SCAN", "program": "our DFT code", "energy_above_hull_meV_per_atom": 25, "magnetic_order": "none"}, "run_times": {"this_property": ["Our DFT code, r²SCAN single point with Bader charges (10 atoms, 486 k-points): 71 s on 4 vCPUs (AMD EPYC)."]}}